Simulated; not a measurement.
{"formula": "Cu2Ga2SeS3", "space_group": "C2", "property": "band gap under pressure", "method": {"name": "r²SCAN, from cells of slightly less and more volume with the shape and atoms relaxed, at 0 K", "program": "dft", "known_error": "In our tests of r²SCAN on nine mostly stiff crystals without moments, the gap's dE/d ln V was on average 1.0 eV from the measured one and its dE/dP 7 meV per GPa, though a soft crystal's error per GPa can be many times that."}, "notes": ["The remaining notes are on the crystal's structure and ground state.", "r²SCAN puts Cu's and Ag's filled d levels too high, so such a compound's gap is typically 0.6 to 1.1 eV too narrow, and can close."], "values": {"gap_slope_with_pressure_meV_per_GPa": 63.3, "gap_slope_with_log_volume_eV": -5.15, "least_direct_gap_slope_with_log_volume_eV": -5.15, "hydrostatic_bulk_modulus_GPa": 81.4}, "structure": {"cell": {"a": 11.927, "b": 5.38, "c": 5.398, "beta": 116.68}, "sites": [["Cu", "4c", 0.1324, 0, 0.868], ["Ga", "4c", 0.1267, 0.4803, 0.3825], ["Se", "2a", 0, 0.7442, 0], ["S", "2b", 0, 0.2351, 0.5], ["S", "4c", 0.2498, 0.2353, 0.2522]], "relaxed_in": "r²SCAN", "starting_structure": "a calculated one from the Open Quantum Materials Database"}, "ground_state": {"method": "r²SCAN", "program": "dft", "energy_above_hull_meV_per_atom": 5, "band_gap_eV": 1.07, "magnetic_order": "none"}, "notes_on_the_results": {"notes": ["With 2% less and more volume (steps of 0.02 in ln V), and the shape and atoms relaxed, the pressure changes by +1.71 and −1.55 GPa, which is a bulk modulus of 81.4 GPa. Each 1% of volume changes a by 0.33%, b by 0.34% and c by 0.34%, and the angles too.", "The r²SCAN gap changes by +105 meV when squeezed and by −101 meV when stretched, so dE/d ln V is −5.15 eV and dE/dP is 63.3 meV per GPa.", "The gap stays direct, so the least direct gap has nearly the same slope."]}, "run_times": {"this_property": ["r²SCAN relaxation in a fixed cell, 7 runs (8 atoms, 245 k-points): from 14 s to 31 s (both of those: 3 steps) on 16 vCPUs, summing to 2.6 min.", "r²SCAN single point with band energies, 3 runs (8 atoms, bands at 42 k-points): from 9 s (60 k-points) to 30 s (128 k-points) on 4 vCPUs (AMD EPYC), summing to 63 s.", "Together these used 46 vCPU-minutes."]}}